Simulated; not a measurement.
{"formula": "CsBF4", "space_group": "Pnma", "property": "orbital make-up of the electronic states", "method": {"name": "r²SCAN, with Löwdin's projections of the states", "program": "our DFT code", "known_error": "In our tests on 61 crystals, our DFT code and VASP agreed within 0.05 eV on a centre and 1 point on a share nine times in ten, but another choice of orbitals often changes a share by 10 to 60% of itself, and typically moves a centre by 0.1 eV, or by 0.3 for an early metal's d and 0.7 for a metal's p."}, "notes": ["Our DFT code projects the states on free atoms' orbitals, made orthogonal by Löwdin's method, and our own script averages over energy, so counts and shares are approximate.", "A shell's centre is the mean energy of the middle 80% of its filled states, over all its element's atoms, and its marks are the means around their 10% and 90% points. Its count includes its share of the bonds, so a formally empty shell has one too.", "What a shell has below the lowest energy that is counted, as in the 2s bands of N, O and F, is left out, so its count can be short.", "Energies are from the valence-band top, and states are counted down to −12 eV, or −17 for Cs 5p. A shell may have gaps between its marks, so its centre is a mean and needn't be a level. Weight in a distant band can pull a mark far out, and the centre too.", "The shares of the highest filled and the lowest empty state are means over any states that are degenerate with them. Those within 0.3 eV can differ, since a flatter band nearby can outweigh that state.", "The empty d shell of Cs isn't projected on, so the other atoms' shares take in part of that weight.", "These states are calculated without spin–orbit coupling, which would split Cs 5p.", "The remaining notes are on the crystal's structure and ground state.", "The gap of a halide in r²SCAN is typically 25 to 35% too narrow, by our tests."], "caution": "Some of these results are doubtful; see the notes after them.", "values": {"filled_shells": {"Cs 5p": {"electrons_per_atom": 6.0, "centre_eV": -3.41, "lower_mark_eV": -4.1, "upper_mark_eV": -2.1}, "B 2p": {"electrons_per_atom": 0.8, "centre_eV": -3.91, "lower_mark_eV": -4.2, "upper_mark_eV": -3.0}, "F 2p": {"electrons_per_atom": 5.6, "centre_eV": -1.68, "lower_mark_eV": -4.5, "upper_mark_eV": -0.1}}, "shares_within_0.3_eV_of_the_valence_band_top_percent": {"F 2p": 99, "the rest": 1}, "shares_within_0.3_eV_of_the_conduction_band_bottom_percent": {"F 2p": 1, "the rest": 99}, "shares_of_the_highest_filled_state_percent": {"F 2p": 98, "the rest": 2}, "shares_of_the_lowest_empty_state_percent": {"the rest": 100}}, "structure": {"cell": {"a": 9.73, "b": 5.702, "c": 7.653}, "sites": [["Cs", "4c", 0.1967, 0.25, 0.1559], ["B", "4c", 0.0406, 0.25, 0.7047], ["F", "4c", 0.1237, 0.25, 0.556], ["F", "4c", 0.4013, 0.25, 0.8405], ["F", "8d", 0.0693, 0.0494, 0.806]], "relaxed_in": "r²SCAN", "starting_structure": "a measured one from the Crystallography Open Database"}, "ground_state": {"method": "r²SCAN", "program": "our DFT code", "energy_above_hull_meV_per_atom": 0, "magnetic_order": "none"}, "notes_on_the_results": {"notes": ["The highest energy at which Cs 5p holds most of the states is −2.87 eV, and the next band begins 1.15 eV above that.", "The rest of the states lies in shells that aren't named, such as most elements' outer s, or in no orbital, as between the atoms. At the conduction-band bottom it is so large that the named shells are a poor description. Most metals' empty p shells aren't projected on, so their neighbours' counts and shares take in part of that weight.", "The remaining notes are on the crystal's structure and ground state.", "Learned potentials relaxed some other structures of this formula and put them higher, and DFT didn't calculate them, so one may still be lower."]}, "run_times": {"this_property": ["Our DFT code, r²SCAN single point with density of states (24 atoms, 60 k-points, 480-point k-mesh for the density of states): 38 s on 16 vCPUs (AMD EPYC)."]}}